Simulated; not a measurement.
{"material": "amorphous SiO₂/largely crystalline HfO₂ with an oxide layer of 50% Sr and 50% Zr, at 10.9×10¹⁴ cations/cm²", "family": "thinner and thicker dipole layers between amorphous silica and largely crystalline hafnia", "design": {"dopant": "Zr", "codopant": "Sr", "share": 50, "cations": 12}, "added_cations_1e14_per_cm2": {"Sr": 5.44, "Zr": 5.44}, "method": "Learned potentials made this structure. NEP89 quenched the two films, and PET-MAD relaxed them, and then, with every mass set to 25 u, melted the middle of the stack at 5000 K, held it at 3200 K for 4.5 ps, cooled it to 1400 K in 9 ps and then to 100 K, and relaxed it. r²SCAN at 500 eV (PAW, Γ point, dipole correction) then relaxed it for up to 12 steps, towards 0.12 eV/Å. Atoms tagged 0 stayed where the potentials put them, and those tagged 2 moved as one body. The undoped stacks' and crystalline oxides' values were calculated beforehand in the DFT code, with the same PAW files. A threshold shift is the vacuum step of a blank, which is the same stack with a layer of HfO₂, less this stack's. The blank's layer has as many cations as this one. What HSE06 adds to the blank is taken from a blank with eight. No cell was tested for whether bonds still join the silica to the hafnia.", "check_against_measurements": "At this dose the method failed its check. With La, Al and Y, mean shifts from the blank were 0.37 V off, where predicting no shift gives 0.29, though the three came out in the measured order. From the stack with no layer, which wasn't the check's zero, they were 0.20 V off. The measured values were interpolated or scaled from other doses, and the other elements and quantities are unchecked at this one. Measured with Sr alone, in other stacks: the most negative of five caps of unknown dose (Kirsch et al., Applied Physics Letters, 2008), whose shifts were 0.25 to 0.6 V in size (Sivasubramani et al., VLSI Symposium 2007). No measured shift was compared for Zr.", "limits": "There is no silicon channel, gate metal or fixed charge, and the layer was put at the interface by hand. The potentials have no explicit long-range electrostatics. PET-MAD's energies favour large dipoles more than r²SCAN's do, so it probably exaggerates differences between layers. The slab's free faces can set its gap. The melt's height is fixed by an assumed volume for each oxide, which the added thickness mostly repeats.", "note": "This is one small glass. Its step scatters from glass to glass by 0.6 to 1.2 V, depending on the layer, so only the mean of many is a prediction. A state's shares are as the DFT code divides it among the atoms, and another division would give other shares.", "zero_of_the_shifts": "The blank only adds HfO₂ to HfO₂, which should shift nothing, yet its vacuum step lies 0.41 ± 0.05 V from that of the stack with no layer, for an unknown cause. So the zero of these shifts is unsure by about that much, and those from the blank were mostly more negative than the measured ones.", "threshold_shift_of_all_cells_V": {"mean": -0.906, "standard_error": 0.074, "cells": 127, "mean_from_the_stack_with_no_layer": -0.501}, "r2SCAN": {"vacuum_step_hafnia_less_silica_eV": -1.663, "slab_gap_eV": 3.838, "highest_filled_state_shares": {"O": 0.95, "Si": 0.04, "Hf": 0.0, "Zr": 0.0, "Sr": 0.01}, "lowest_empty_state_shares": {"O": 0.39, "Si": 0.0, "Hf": 0.61, "Zr": 0.0, "Sr": 0.0}, "threshold_shift_V": -0.192, "largest_force_left_eV_per_angstrom": 0.065, "dopants": {"Sr": {"effective_coordination_number": 5.15, "oxygen_bond_angstrom": 2.56, "share_of_its_oxygens_on_Si": 0.59, "share_of_its_oxygens_on_Hf": 0.31}, "Zr": {"effective_coordination_number": 4.92, "oxygen_bond_angstrom": 2.065, "share_of_its_oxygens_on_Si": 0.44, "share_of_its_oxygens_on_Hf": 0.36}}, "Si_O_Si_bridges": 40, "oxygens_on_one_Si": 16, "O_O_bonds": 0}, "structure_from_the_learned_potentials": {"cell_angstrom": [10.5, 10.5, 31.0], "elements": "O O Si O O Si O Si Si O O O Si O O O O O O O O O O Si O O O O O Si Si O Si Si O O O O Si O O O O Si Si O Si Si Si O O Si Si O Si O O O Si O O O Si O Si O O Si O O O Si O O Hf O O O Hf O Hf O O O O O O Hf O O Hf O O O O O Hf O Hf O Hf O Hf O Hf Hf O Hf Hf Hf O Hf O O Hf O O Hf O Hf O Hf O O O O O O O O Hf Hf O Hf O O O O Hf O Hf O O O Zr Zr O O O O O Zr Sr O O O Zr Sr Zr Zr Sr O O O O O Sr O Sr O O O O Sr", "tags": "101110010000011110111100011001100101111000100010100000101101001000011010121221211211122112111121122211222212222121212122112212211112111222211212111111111111111111111111111111", "positions_angstrom": [[6.917, 6.893, 11.536], [4.267, 9.809, 9.002], [1.561, 1.094, 11.908], [9.337, 3.001, 14.278], [0.287, 2.077, 12.147], [1.011, 0.326, 6.955], [6.202, 9.382, 7.082], [7.256, 0.133, 12.2], [4.406, 6.244, 7.424], [1.91, 1.123, 5.853], [3.037, 5.492, 7.814], [6.726, 3.792, 5.394], [10.164, 8.204, 6.842], [1.177, 6.451, 10.046], [6.005, 10.336, 13.16], [2.724, 1.547, 12.94], [8.437, 3.177, 11.852], [7.624, 4.59, 7.812], [2.267, 8.841, 10.432], [6.427, 6.928, 17.087], [0.223, 5.76, 14.322], [2.339, 0.914, 10.475], [8.337, 10.475, 8.072], [10.288, 6.881, 9.384], [7.386, 8.302, 9.121], [1.957, 4.017, 9.6], [8.552, 0.78, 13.058], [5.408, 3.419, 7.676], [9.9, 5.67, 8.378], [1.914, 8.857, 12.02], [6.489, 7.914, 15.77], [10.489, 1.35, 7.66], [3.357, 1.663, 6.38], [2.124, 5.277, 10.654], [8.288, 2.269, 6.74], [1.394, 4.934, 12.154], [3.58, 5.731, 11.018], [3.17, 3.538, 16.749], [7.778, 7.899, 10.673], [9.252, 4.658, 5.89], [2.946, 2.609, 7.661], [0.332, 9.541, 6.229], [3.324, 9.095, 12.779], [2.288, 4.052, 7.989], [7.985, 3.82, 6.422], [8.599, 2.178, 9.376], [7.598, 2.594, 10.568], [4.647, 9.438, 7.461], [2.726, 10.111, 9.536], [0.233, 6.815, 6.207], [1.908, 10.267, 8.179], [6.268, 4.406, 8.665], [8.918, 1.454, 7.979], [4.84, 5.424, 6.058], [1.373, 6.165, 13.268], [10.433, 8.205, 8.456], [0.772, 4.405, 17.812], [6.553, 3.741, 10.105], [7.622, 9.087, 7.736], [9.261, 7.211, 10.575], [4.16, 0.255, 6.608], [5.475, 5.844, 8.632], [9.328, 2.235, 12.873], [4.175, 7.852, 7.214], [10.364, 5.351, 6.846], [8.543, 8.26, 6.683], [1.026, 4.237, 6.988], [2.399, 4.72, 17.609], [5.031, 7.876, 15.024], [4.233, 2.712, 5.464], [6.83, 1.279, 11.112], [5.255, 3.833, 6.079], [0.764, 8.111, 15.719], [6.788, 0.712, 25.546], [10.031, 4.165, 19.71], [6.791, 4.212, 25.556], [1.537, 0.71, 25.546], [5.613, 0.67, 21.956], [2.833, 9.453, 25.177], [0.36, 7.66, 21.933], [9.838, 7.502, 20.029], [9.558, 2.46, 23.787], [2.945, 9.915, 19.689], [3.153, 4.36, 21.532], [0.608, 2.316, 19.804], [9.23, 7.712, 25.598], [6.836, 5.959, 23.594], [6.982, 6.125, 21.414], [8.054, 8.001, 20.857], [6.833, 9.462, 23.589], [1.874, 5.964, 21.54], [5.61, 4.046, 18.12], [2.842, 7.685, 21.255], [8.157, 0.468, 21.588], [6.837, 2.469, 23.592], [8.947, 5.122, 16.151], [1.904, 2.532, 21.445], [1.585, 5.956, 23.594], [2.835, 2.456, 25.18], [6.789, 7.713, 25.547], [6.809, 9.437, 21.476], [0.192, 9.463, 19.991], [8.084, 9.459, 25.172], [4.305, 9.455, 23.787], [0.171, 0.71, 24.072], [8.086, 2.458, 25.176], [3.209, 8.466, 17.367], [8.085, 5.959, 25.179], [2.834, 5.954, 25.182], [0.17, 7.709, 24.073], [3.978, 7.706, 25.604], [7.074, 2.301, 21.55], [3.983, 4.205, 25.606], [8.782, 2.78, 20.718], [5.419, 7.707, 24.076], [9.648, 7.182, 18.051], [4.308, 5.957, 23.793], [9.69, 0.864, 20.297], [1.537, 7.706, 25.549], [0.174, 4.21, 24.077], [2.96, 0.756, 21.778], [1.792, 9.477, 21.372], [9.23, 0.707, 25.597], [9.556, 9.46, 23.781], [5.843, 9.789, 19.692], [3.978, 0.701, 25.599], [1.588, 2.466, 23.593], [0.693, 5.953, 19.93], [0.516, 4.151, 21.838], [5.852, 2.315, 20.02], [4.686, 4.104, 20.014], [5.424, 4.209, 24.08], [7.188, 1.748, 16.652], [7.2, 5.123, 17.38], [8.65, 3.757, 18.225], [4.31, 2.459, 23.793], [1.583, 9.457, 23.59], [9.233, 4.207, 25.6], [5.419, 0.707, 24.074], [8.696, 5.597, 20.466], [4.327, 0.786, 20.226], [1.54, 4.209, 25.554], [8.454, 0.32, 18.811], [9.558, 5.959, 23.79], [2.919, 7.962, 15.603], [6.72, 0.18, 17.914], [6.046, 4.195, 21.846], [7.875, 9.342, 11.471], [0.947, 10.138, 12.321], [2.825, 6.247, 13.994], [1.075, 7.597, 12.556], [0.108, 6.306, 16.502], [9.34, 9.568, 15.153], [3.295, 2.476, 19.859], [0.448, 0.747, 21.946], [5.745, 7.737, 21.971], [4.117, 0.315, 13.874], [2.158, 0.251, 17.493], [5.228, 2.734, 16.594], [8.988, 2.742, 16.375], [2.634, 3.627, 14.287], [2.2, 6.007, 16.593], [7.745, 7.592, 14.8], [5.798, 5.88, 19.904], [4.817, 1.073, 17.835], [6.859, 9.402, 16.413], [4.781, 7.112, 12.452], [3.019, 10.072, 15.287], [4.288, 7.695, 19.252], [6.581, 4.162, 15.776], [10.188, 1.27, 16.434], [4.539, 2.069, 14.802], [3.234, 5.176, 18.924], [8.326, 5.446, 13.729]]}, "structure_after_r2SCAN": {"cell_angstrom": [10.5, 10.5, 31.0], "elements": "O O Si O O Si O Si Si O O O Si O O O O O O O O O O Si O O O O O Si Si O Si Si O O O O Si O O O O Si Si O Si Si Si O O Si Si O Si O O O Si O O O Si O Si O O Si O O O Si O O Hf O O O Hf O Hf O O O O O O Hf O O Hf O O O O O Hf O Hf O Hf O Hf O Hf Hf O Hf Hf Hf O Hf O O Hf O O Hf O Hf O Hf O O O O O O O O Hf Hf O Hf O O O O Hf O Hf O O O Zr Zr O O O O O Zr Sr O O O Zr Sr Zr Zr Sr O O O O O Sr O Sr O O O O Sr", "tags": "101110010000011110111100011001100101111000100010100000101101001000011010121221211211122112111121122211222212222121212122112212211112111222211212111111111111111111111111111111", "positions_angstrom": [[6.978, 6.89, 11.501], [4.267, 9.809, 9.002], [1.61, 1.122, 11.889], [9.538, 3.013, 14.179], [0.311, 2.079, 11.98], [1.011, 0.326, 6.955], [6.202, 9.382, 7.082], [7.358, 0.123, 12.153], [4.406, 6.244, 7.424], [1.91, 1.123, 5.853], [3.037, 5.492, 7.814], [6.726, 3.792, 5.394], [10.164, 8.204, 6.842], [1.2, 6.456, 10.0], [6.111, 10.243, 13.078], [2.747, 1.595, 12.93], [8.458, 3.196, 11.828], [7.624, 4.59, 7.812], [2.245, 8.854, 10.418], [6.782, 6.927, 16.942], [0.481, 5.68, 14.289], [2.397, 0.912, 10.47], [8.337, 10.475, 8.072], [10.288, 6.881, 9.384], [7.386, 8.302, 9.121], [1.964, 4.001, 9.588], [8.635, 0.802, 12.999], [5.408, 3.419, 7.676], [9.9, 5.67, 8.378], [1.955, 8.881, 12.013], [6.835, 7.902, 15.607], [10.489, 1.35, 7.66], [3.357, 1.663, 6.38], [2.173, 5.295, 10.582], [8.288, 2.269, 6.74], [1.501, 4.951, 12.088], [3.64, 5.753, 10.886], [3.611, 3.488, 16.571], [7.831, 7.907, 10.657], [9.252, 4.658, 5.89], [2.946, 2.609, 7.661], [0.332, 9.541, 6.229], [3.383, 9.116, 12.728], [2.288, 4.052, 7.989], [7.985, 3.82, 6.422], [8.599, 2.178, 9.376], [7.602, 2.603, 10.561], [4.647, 9.438, 7.461], [2.732, 10.111, 9.526], [0.233, 6.815, 6.207], [1.908, 10.267, 8.179], [6.268, 4.406, 8.665], [8.918, 1.454, 7.979], [4.84, 5.424, 6.058], [1.541, 6.178, 13.191], [10.433, 8.205, 8.456], [1.24, 4.33, 17.616], [6.543, 3.734, 10.102], [7.622, 9.087, 7.736], [9.302, 7.204, 10.589], [4.16, 0.255, 6.608], [5.475, 5.844, 8.632], [9.408, 2.25, 12.788], [4.175, 7.852, 7.214], [10.364, 5.351, 6.846], [8.543, 8.26, 6.683], [1.026, 4.237, 6.988], [2.875, 4.676, 17.435], [5.355, 7.82, 14.904], [4.233, 2.712, 5.464], [6.855, 1.277, 11.106], [5.255, 3.833, 6.079], [1.126, 8.034, 15.558], [7.454, 0.606, 25.286], [10.581, 4.07, 19.512], [7.457, 4.105, 25.296], [2.202, 0.604, 25.287], [6.243, 0.569, 21.709], [3.498, 9.346, 24.918], [1.024, 7.58, 21.688], [10.444, 7.42, 19.831], [10.224, 2.353, 23.527], [3.561, 9.827, 19.476], [3.773, 4.254, 21.309], [1.207, 2.198, 19.526], [9.895, 7.605, 25.339], [7.502, 5.852, 23.334], [7.596, 6.021, 21.152], [8.65, 7.902, 20.614], [7.498, 9.355, 23.329], [2.508, 5.863, 21.255], [6.022, 3.894, 17.898], [3.484, 7.575, 20.98], [8.765, 0.34, 21.3], [7.503, 2.362, 23.332], [9.289, 5.098, 16.102], [2.492, 2.41, 21.195], [2.25, 5.85, 23.334], [3.5, 2.349, 24.92], [7.454, 7.606, 25.288], [7.405, 9.327, 21.216], [0.803, 9.378, 19.748], [8.75, 9.352, 24.913], [4.97, 9.348, 23.527], [0.836, 0.603, 23.813], [8.751, 2.351, 24.917], [3.514, 8.394, 17.254], [8.751, 5.852, 24.92], [3.499, 5.847, 24.922], [0.836, 7.602, 23.814], [4.644, 7.599, 25.344], [7.692, 2.183, 21.292], [4.648, 4.098, 25.346], [9.424, 2.662, 20.548], [6.085, 7.6, 23.817], [10.091, 7.162, 17.898], [4.973, 5.85, 23.534], [10.292, 0.748, 20.028], [2.202, 7.599, 25.29], [0.839, 4.103, 23.817], [3.596, 0.656, 21.565], [2.421, 9.366, 21.127], [9.895, 0.6, 25.338], [10.222, 9.354, 23.521], [6.439, 9.711, 19.44], [4.643, 0.594, 25.34], [2.253, 2.359, 23.333], [1.28, 5.871, 19.679], [1.15, 4.046, 21.58], [6.47, 2.202, 19.761], [5.267, 3.984, 19.793], [6.09, 4.102, 23.821], [7.65, 1.769, 16.392], [7.549, 5.119, 17.297], [9.075, 3.73, 18.139], [4.975, 2.352, 23.533], [2.249, 9.35, 23.33], [9.898, 4.1, 25.34], [6.084, 0.6, 23.814], [9.36, 5.517, 20.368], [4.928, 0.688, 20.008], [2.206, 4.102, 25.295], [9.03, 0.365, 18.511], [10.223, 5.852, 23.53], [3.263, 7.953, 15.476], [7.226, 0.21, 17.688], [6.644, 4.103, 21.576], [8.004, 9.36, 11.41], [1.004, 10.166, 12.366], [3.03, 6.291, 13.818], [1.122, 7.613, 12.543], [0.509, 6.239, 16.373], [9.764, 9.514, 14.93], [3.891, 2.376, 19.636], [1.084, 0.658, 21.684], [6.354, 7.614, 21.698], [4.269, 0.369, 13.722], [2.631, 0.312, 17.397], [5.67, 2.711, 16.298], [9.456, 2.744, 16.28], [2.936, 3.709, 14.18], [2.641, 5.948, 16.416], [8.097, 7.591, 14.65], [6.556, 5.719, 19.511], [5.318, 1.032, 17.59], [7.234, 9.389, 16.238], [4.852, 7.155, 12.294], [3.377, 10.087, 15.22], [4.909, 7.611, 18.929], [6.879, 4.267, 15.593], [10.72, 1.332, 16.217], [4.848, 2.123, 14.523], [3.75, 5.108, 18.746], [8.499, 5.401, 13.704]]}, "run_times": ["melt and quench of 2 cells with the learned potential PET-MAD, 64 runs (174 atoms): 2,868 to 5,263 s each on 4 vCPUs (AMD EPYC, Intel Xeon).", "r²SCAN relaxation, 127 runs (174 atoms): 126 to 1,047 s each on 16 vCPUs (AMD EPYC, Intel Xeon).", "HSE06 single point, 4 runs (174 atoms): 421 to 773 s each on 16 vCPUs (AMD EPYC)."]}